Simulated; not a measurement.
{"formula": "PbS", "space_group": "Fm-3m", "property": "a dopant's or impurity's charge states, levels and formation energy", "of": {"defect": "Mg on Pb's site"}, "series": ["Guests on Pb's site in PbS (Fm-3m)", "Mg on Pb's site in different crystals"], "results": {"r²SCAN+rVV10": {"method": {"name": "r²SCAN+rVV10 supercell at one k-point, searched from several starting structures in PBEsol, corrected for its size, and set against HSE06's band edges, with the energies of the states that are stable or nearly so from a larger supercell of 128 atoms at four k-points", "program": "VASP 6.6.1 for the supercells and the alignment of the band edges, and our DFT code for the host's permittivities, gap in HSE06 and competing phases, with our own scripts for the search, the relaxations and the size correction", "known_error": "As it's run here, against 16 measured levels of s and p elements on a site (12 in Si or Ge), this method was 0.09 eV off on average, or 7% of the gap (34% at worst), where guessing mid-gap is 31% off. That passed our mark. It gave no value for 2 more. For impurities of all sorts it missed our pass mark in Ge, since it lacked over a fifth of the levels and it often mistook the change from one guest to another: 29 levels were 24% of the gap off on average, and mostly too high. The tests of the method as it's run here weren't blind: the calculation, and our rules for which values count, were refined after results on those cases had been seen, though nothing was fitted to them. Formation energies were checked only for 8 interstitial 3d metals in Si, and were 0.43 eV (16%) from measured ones on average, and mostly too low.", "formation_energies": "They are VASP's, all shifted by under 0.01 eV, which is our DFT code's difference from it on single points at a charge of 0, each with its own elements. That is because VASP's PAW files here are lighter."}, "values": {"host_band_gap_in_HSE06_eV": 0.8, "stable_charges": [0], "transition_levels": [], "formation_energy_with_fermi_level_at_valence_band_top_eV": {"0": 0.53}, "formation_energy_with_fermi_level_in_mid_gap_eV": 0.53, "growth_for_these_energies": {"favours_the_defect": "most", "chemical_potentials_from_elements_at_0_K_eV": {"Mg": -2.06, "Pb": 0.0}, "in_equilibrium_with": ["solid MgS from the Materials Project"]}}, "bader_charges": {"method": "Bader's partition of r²SCAN+rVV10's density in our DFT code, on VASP's structures and spins, in units of e. They are usually much smaller than formal charges.", "by_the_cell's_charge": {"0": {"guest": 1.7, "atom_that_it_replaces": 1.06, "nearest_neighbours": [{"element": "S", "count": 6, "mean_charge": -1.16, "in_the_perfect_crystal": -1.06}]}}}, "second_code": {"method": "Our DFT code repeated the stable states in r²SCAN+rVV10 as single points on VASP's structures and spins, with its own PAW files and its own energies of the elements. It then searched each for a lower electronic state, with the spin free and the atoms held. The structures, the band edges, any change in a larger supercell and any hydrogen-like estimate are taken from the first calculation, so those aren't checked.", "formation_energy_from_the_elements_in_mid_gap": {"VASP_eV": -1.53, "dft_eV": -1.53, "difference_as_percent": -0.2}, "search_by_charge": {"0": "It found no state more than 0.05 eV lower."}}}, "HSE06": {"method": {"name": "HSE06 supercell at one k-point, with the atoms relaxed from where r²SCAN+rVV10 left them after a search in PBEsol, and corrected for its size, with r²SCAN+rVV10's changes of energy in a larger supercell of 128 atoms at four k-points", "program": "Our DFT code, after the semilocal runs in VASP 6.6.1, with our own scripts for the search, the relaxations and the size correction", "known_error": "As it's run here, against 18 measured levels of s and p elements on a site (13 in Si or Ge), this method was 0.08 eV off on average, or 9% of the gap (36% at worst), and mostly too high, where guessing mid-gap is 32% off. That passed our mark. For impurities of all sorts it missed our pass mark in Ge, since it lacked over a fifth of the levels and it often mistook the change from one guest to another: 30 levels were 24% of the gap off on average, and mostly too high. The tests of the method as it's run here weren't blind: the calculation, and our rules for which values count, were refined after results on those cases had been seen, though nothing was fitted to them."}, "values": {"host_band_gap_eV": 0.8, "stable_charges": [0], "transition_levels": []}}, "DD-RSH-CAM": {"method": {"name": "DD-RSH-CAM supercell at one k-point, with the atoms relaxed from where r²SCAN+rVV10 left them after a search in PBEsol, and corrected for its size, with r²SCAN+rVV10's changes of energy in a larger supercell of 128 atoms at four k-points", "program": "Our DFT code, after the semilocal runs in VASP 6.6.1, with our own scripts for the search, the relaxations and the size correction", "known_error": "As it's run here, against 16 measured levels of s and p elements on a site (13 in Si or Ge), this method was 0.10 eV off on average, or 10% of the gap (42% at worst), and mostly too high, where guessing mid-gap is 31% off. That passed our mark. It gave no value for 2 more. For impurities of all sorts it missed our pass mark in Ge, since it lacked over a fifth of the levels and it often mistook the change from one guest to another: 30 levels were 23% of the gap off on average, and mostly too high. The tests of the method as it's run here weren't blind: the calculation, and our rules for which values count, were refined after results on those cases had been seen, though nothing was fitted to them."}, "values": {"host_band_gap_eV": 0.59, "stable_charges": [0], "transition_levels": []}}}, "agreement": "The functionals r²SCAN+rVV10, HSE06 and DD-RSH-CAM agree that this defect stays neutral, with no donor or acceptor level. These results aren't independent: the hybrids start from r²SCAN+rVV10's structures and spins, or from each other's, and try no other charge, and r²SCAN+rVV10 takes HSE06's band edges.", "formation_energy_from_the_elements_in_mid_gap": {"about": "The guest comes from its element at 0 K, and any atom that it replaces returns to its own, so no compound limits their chemical potentials. The Fermi level is in the middle of HSE06's gap, and each method has its own lowest charge there. The elements have r²SCAN's structures and magnetic orders in each method, but for weak moments and moves worth under 0.05 eV, and any change that r²SCAN found in a larger supercell is added in each. Unless it's noted otherwise, the r²SCAN and rev-vdW-DF2 values are VASP's, shifted by our DFT code's difference from it on single points in r²SCAN. The HSE06 value comes from the same code and supercells as its levels, with no dispersion forces. The rev-vdW-DF2 value comes from single points in VASP on r²SCAN's structures and spins, at each charge within 0.5 eV of the lowest in r²SCAN. HSE06's and rev-vdW-DF2's formation energies haven't been checked against measurements.", "r²SCAN+rVV10": {"program": "VASP, shifted towards our DFT code", "charge": 0, "energy_eV": -1.53}, "HSE06": {"program": "our DFT code", "charge": 0, "energy_eV": -1.6, "by_charge_with_fermi_level_at_valence_band_top_eV": {"0": -1.6}}, "rev-vdW-DF2": {"program": "VASP, shifted towards our DFT code", "charge": 0, "energy_eV": -1.5}, "agreement": {"on_the_sign": "they agree", "spread_eV": 0.1, "spread_as_percent_of_the_mean_size": 6}}, "explaining_quantities": {"about": "These are for the first supercell, and the charges that came out stable, except those whose energy is only an estimate. Each functional relaxes from the last one's structure, and stops once it's predicted to gain under 8 meV more (16 in r²SCAN, after its first step), so distances may be a few hundredths of an Å off its own minimum, or still the last one's. One k-point can split bonds that should be equal, by as much as 6% for a soft centre in a narrow gap, and so a splitting of that size doesn't show a real distortion. A guest's move off its site may be false too. Orbitals are Kohn–Sham ones at the supercell's one k-point, which misses the band edges, and count from that functional's own valence-band top with no correction for the cell's charge, so they aren't transition levels. The nearest atoms needn't all be bonded.", "host_band_edges_on_r²SCAN+rVV10's_structure_with_the_mean_potentials_aligned": {"r²SCAN+rVV10": {"valence_band_top_eV": 0.0, "conduction_band_bottom_eV": 0.6}, "HSE06": {"valence_band_top_eV": -0.15, "conduction_band_bottom_eV": 0.66}}, "host_static_permittivity_in_r²SCAN_principal_values": [217.1, 217.1, 217.1], "r²SCAN+rVV10": {"moments_and_shares": "within VASP's atomic spheres", "nearest_atoms_of_the_replaced_atom_Å": {"S": [2.97, 2.97, 2.97, 2.97, 2.97, 2.97]}, "by_charge": {"0": {"nearest_atoms_Å": {"S": [2.64, 2.66, 2.76, 2.76, 2.76, 2.77]}, "guest_off_its_site_Å": 0.0, "largest_move_of_a_host_atom_Å": 0.33, "the_cell's_moment_μB": 0, "highest_filled_orbital": {"eV": -0.41, "percent_on_the_guest": 0}, "lowest_empty_orbital": {"eV": 0.95, "percent_on_the_guest": 0}}}}, "HSE06": {"moments_and_shares": "Hirshfeld's and Voronoi's, in our DFT code", "nearest_atoms_of_the_replaced_atom_Å": {"S": [2.97, 2.97, 2.97, 2.97, 2.97, 2.97]}, "by_charge": {"0": {"nearest_atoms_Å": {"S": [2.65, 2.67, 2.77, 2.77, 2.77, 2.78]}, "guest_off_its_site_Å": 0.0, "largest_move_of_a_host_atom_Å": 0.32, "the_cell's_moment_μB": 0, "highest_filled_orbital": {"eV": -0.46, "percent_on_the_guest": 0}, "lowest_empty_orbital": {"eV": 1.19, "percent_on_the_guest": 0}}}}, "DD-RSH-CAM": {"moments_and_shares": "Hirshfeld's and Voronoi's, in our DFT code", "nearest_atoms_of_the_replaced_atom_Å": {"S": [2.97, 2.97, 2.97, 2.97, 2.97, 2.97]}, "by_charge": {"0": {"nearest_atoms_Å": {"S": [2.64, 2.66, 2.77, 2.77, 2.77, 2.78]}, "guest_off_its_site_Å": 0.0, "largest_move_of_a_host_atom_Å": 0.33, "the_cell's_moment_μB": 0, "highest_filled_orbital": {"eV": -0.49, "percent_on_the_guest": 0}, "lowest_empty_orbital": {"eV": 0.99, "percent_on_the_guest": 0}}}}}, "structure": {"host": {"relaxed_in": "r²SCAN+rVV10", "relaxed_by": "our DFT code", "cell": {"a": 5.942}, "sites": [["Pb", "4a", 0, 0, 0], ["S", "4b", 0.5, 0.5, 0.5]], "starting_structure": "a measured one from the Crystallography Open Database"}, "defect_in_r²SCAN+rVV10": {"supercell_vectors_Å": [[8.913, 0.0, -8.913], [0.0, 8.913, -8.913], [8.913, 8.913, 0.0]], "the_16_nearest_atoms_from_the_guest_by_charge_Å": {"0": [["S", 0.0, 2.64, 0.0], ["S", -0.01, -2.66, 0.0], ["S", 2.76, 0.0, 0.0], ["S", 0.0, 0.0, 2.76], ["S", -2.76, 0.0, 0.0], ["S", -0.01, 0.0, -2.77], ["Pb", -2.93, 0.0, 2.93], ["Pb", 2.93, -2.93, 0.0], ["Pb", 0.0, -2.94, 2.93], ["Pb", -2.92, 2.95, 0.0], ["Pb", 0.0, -2.94, -2.94], ["Pb", 0.0, 2.95, -2.93], ["Pb", -2.93, -2.94, 0.0], ["Pb", 0.01, 2.95, 2.92], ["Pb", 2.93, 2.95, 0.0], ["Pb", 2.94, 0.01, -2.94]]}}}, "notes": {"on all the methods": ["Charges from +2 to −2 were calculated, in a supercell of 54 atoms whose images lie 12.6 Å apart. There, at one mean-value k-point, away from Γ, VASP relaxed 20 defect structures with PBEsol, and then, with r²SCAN+rVV10, the best at each charge that the defect held. A relaxation stops, often at its first step in the second functional, once it is predicted to gain under 4 meV more in the first or 8 meV in the second (16 after its first step), and that gain is counted. One that runs out of steps may have up to 50 meV left. The size correction (after Kumagai and Oba) uses a static permittivity of over 200. Of the structures in PBEsol, 4 began from random distortions, at a charge of 0. Where PBEsol left other forms near the best there, the lowest few were relaxed in r²SCAN+rVV10 too. That stage found no clearly lower state that is counted.", "An electron that might trap itself beside it wasn't sought.", "Only the nearest neighbours are listed, so longer bonds may be left out.", "Every value leaves out spin–orbit coupling, which in r²SCAN+rVV10 narrows the host's gap by 0.48 eV (82%).", "The host was relaxed with its symmetry kept. On a coarser k-mesh that both codes took, VASP's gap with the supercell's PAW files differs from our DFT code's in HSE06 by +0.011 eV (+1.4%), and in DD-RSH-CAM by +0.051 eV (+8.7%). The conduction-band bottom is set by our DFT code's gap, so depths below it from VASP's cells would change by as much against VASP's own.", "DD-RSH-CAM's share of exact exchange comes from the electronic permittivity in r²SCAN, and wasn't made self-consistent. Fitted to the screening in the random-phase approximation on r²SCAN's bands, its inverse range is 1.22 Å⁻¹.", "Spin–orbit coupling closes the host's gap in r²SCAN, or nearly does, and may invert its bands, so that gap's change may understate how far the edges move.", "The search can still miss a lower structure. In 91 settled defects of a random sample, twelve further random starting structures at each charge that they held lowered the least energy at some Fermi level by over 0.1 eV in 11, in r²SCAN's first supercell. The median of those falls was 0.4 eV (17% of the gap), and the largest 1.9 eV. Counting unstable charges too, 27 of 424 states fell by over 0.1 eV. This record's values include no such further random structures.", "To scale any error here, 0.1 eV is 12% of this crystal's gap in HSE06. The tests and other runs of ours that the methods' notes cite mostly used earlier builds of the programs."], "on r²SCAN+rVV10": ["Aligned by the mean electrostatic potential, HSE06's valence-band top lies 0.15 eV below r²SCAN+rVV10's, and its conduction-band bottom 0.06 eV above r²SCAN+rVV10's, whose gap is 0.60 eV with the supercell's settings. Unless it is said below, a deep level stays put while those edges move, so its depth changes by that edge's shift.", "With r²SCAN+rVV10, VASP also relaxed the states that are stable or nearly so in a larger supercell, of 128 atoms whose images lie 16.8 Å apart, and corrected them likewise. That changed their energies by +0.08 eV at 0. In that cell they and the perfect crystal were last relaxed with four k-points in place of one, which by itself changed their energies by up to 0.02 eV. The results include those changes, while the structures are the first cell's. Any other charge takes the change of the nearest one that was repeated. Counting from the valence-band top, the first cell alone gave no level in the gap.", "The defect is neutral at every Fermi level, with no level in the gap.", "At a charge of 0, it has 6 S at 2.64 to 2.77 Å, where Pb had 6 S at 2.97 Å.", "With the Fermi level at the valence-band top, the formation energy is 1.94 eV at a charge of +2. By these runs that charge is never stable, and in a larger cell the defect may not keep it.", "The chemical potentials rest on energies at 0 K in r²SCAN+rVV10, by our DFT code, of the elements, the host and any competing phases, each relaxed within its symmetry and searched for lower magnetic states in small cells. Those phases were picked from lists of known and predicted crystals by earlier calculations and learned potentials' estimates, so one may have been missed. Unmeasured cells that seem to be only the host with a little of the guest weren't counted.", "The formation energy depends only on the difference between the two chemical potentials, and other pairs may give the same."], "on HSE06": ["Our DFT code then relaxed the perfect cell and two of the defect's structures in HSE06, on the same lattice but without dispersion forces. The perfect cell's atoms hardly moved. The valence-band top is the perfect cell's highest level, moved by HSE06's step from its k-point to the true top, and the gap of 0.8 eV is HSE06's by our DFT code.", "At each structure's end our DFT code searched for a lower electronic state, with the net spin free. The atoms were held in that search, so it can miss a state that is lower only once they have moved. For the states that count it found none more than 0.03 eV lower.", "With r²SCAN+rVV10, VASP also relaxed the states that are stable or nearly so in a larger supercell, of 128 atoms whose images lie 16.8 Å apart, and corrected them likewise. That changed their energies by +0.08 eV at 0. In that cell they and the perfect crystal were last relaxed with four k-points in place of one, which by itself changed their energies by up to 0.02 eV. HSE06 wasn't run in that cell, and its energies at those charges are given the same changes. Any other charge takes the change of the nearest one that was repeated.", "The defect is neutral at every Fermi level, with no level found in the gap. No positive state was found to be stable in the gap. No negative state was found to be stable in the gap.", "Counting from the valence-band top, the study from r²SCAN+rVV10's energies, in the same gap, has no level in the gap.", "At a charge of 0, it has 6 S at 2.65 to 2.78 Å, where Pb had 6 S at 2.97 Å.", "The defect's own relaxation in HSE06 gained 0.04 eV at +2 and 0.01 eV at 0."], "on DD-RSH-CAM": ["Our DFT code then relaxed the perfect cell and two of the defect's structures in DD-RSH-CAM, on the same lattice but without dispersion forces. The perfect cell's atoms hardly moved. The valence-band top is the perfect cell's highest level, moved by DD-RSH-CAM's step from its k-point to the true top, and the gap of 0.6 eV is DD-RSH-CAM's by our DFT code. DD-RSH-CAM's share of exact exchange falls from 100% at short range to 7% at long range, which is the inverse of the crystal's electronic permittivity, and is half way between at 0.4 Å.", "At each structure's end our DFT code searched for a lower electronic state, with the net spin free. The atoms were held in that search, so it can miss a state that is lower only once they have moved. For the states that count it found none more than 0.03 eV lower.", "With r²SCAN+rVV10, VASP also relaxed the states that are stable or nearly so in a larger supercell, of 128 atoms whose images lie 16.8 Å apart, and corrected them likewise. That changed their energies by +0.08 eV at 0. In that cell they and the perfect crystal were last relaxed with four k-points in place of one, which by itself changed their energies by up to 0.02 eV. DD-RSH-CAM wasn't run in that cell, and its energies at those charges are given the same changes. Any other charge takes the change of the nearest one that was repeated.", "The defect is neutral at every Fermi level, with no level found in the gap. No positive state was found to be stable in the gap. No negative state was found to be stable in the gap.", "Counting from the valence-band top, the study from r²SCAN+rVV10's energies, in HSE06's gap of 0.8 eV, has no level in the gap.", "At a charge of 0, it has 6 S at 2.64 to 2.78 Å, where Pb had 6 S at 2.97 Å.", "The defect's own relaxation in DD-RSH-CAM gained 0.02 eV at +2 and 0.01 eV at 0."]}, "run_times": ["HSE06 single point, with a search for lower states, in our DFT code (54 atoms): 236 s on 8 vCPUs (AMD EPYC).", "HSE06 relaxation, with a search for lower states, in our DFT code, 3 runs (54 atoms): 85 to 464 s each on 8 vCPUs (AMD EPYC, Intel Xeon).", "HSE06 band edges of the host in our DFT code (2 atoms): 5 s on 16 vCPUs (AMD EPYC).", "DD-RSH-CAM single point, with a search for lower states, in our DFT code (54 atoms): 211 s on 8 vCPUs (AMD EPYC).", "DD-RSH-CAM relaxation, with a search for lower states, in our DFT code, 3 runs (54 atoms): 161 to 585 s each on 8 vCPUs (AMD EPYC, Intel Xeon).", "DD-RSH-CAM band edges of the host in our DFT code (2 atoms): 6 s on 16 vCPUs (AMD EPYC).", "HSE06 single point of a reference in our DFT code, 2 runs (1 to 2 atoms): 15 to 17 s each on 8 vCPUs (AMD EPYC).", "r²SCAN+rVV10 single point, with a search for lower states, in our DFT code, 2 runs (54 atoms): 29 to 61 s each on 8 vCPUs (AMD EPYC).", "r²SCAN+rVV10 single point of a reference in our DFT code, 2 runs (1 to 2 atoms): 2 to 8 s each on 8 vCPUs (AMD EPYC, Intel Xeon)."]}